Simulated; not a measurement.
{"material": "amorphous Ge₃₃Te₃₉Se₂₈", "nominal_atomic_percent": {"Ge": 33.0, "Se": 28.0, "Te": 39.0}, "how_its_cells_were_made": "A learned potential (a NEP) cooled 6 melts of about 100 atoms (starting temperature 1200 K) at 0.7 K/ps, under 0.3 GPa, and another, PET-MAD, annealed them. VASP, in r²SCAN+rVV10 without spin, then relaxed each glass's atoms and volume at 0 K. The melts were cooled under a load, which was chosen to bring six trial glasses near their measured densities. So fast a quench leaves more disorder than a real glass has, and the composition may really crystallise or unmix.", "cell": "Number 6 of 6. One cell's values scatter about the glass's.", "atoms_in_the_cell": {"Ge": 33, "Se": 28, "Te": 39}, "structure": {"method": "A learned potential's quench, last relaxed in r²SCAN+rVV10 by our DFT code.", "cubic_cell_side_angstrom": 14.625, "positions_angstrom": {"Ge": [[7.21, 10.41, 2.1], [10.78, 0.37, 10.3], [13.36, 12.87, 14.17], [9.33, 2.98, 2.28], [4.01, 4.38, 6.03], [12.75, 2.14, 1.38], [3.08, 13.59, 12.93], [9.27, 3.14, 13.38], [12.84, 6.05, 4.74], [5.64, 2.54, 14.36], [8.14, 11.36, 8.61], [13.75, 9.5, 10.67], [2.25, 6.77, 8.63], [5.4, 1.09, 4.66], [3.69, 8.83, 2.25], [1.76, 10.42, 9.21], [10.48, 11.56, 2.54], [4.9, 13.34, 1.55], [11.38, 5.45, 8.91], [0.69, 0.99, 14.15], [13.0, 14.53, 2.99], [3.44, 11.97, 3.11], [10.77, 4.97, 14.19], [8.15, 12.58, 11.81], [10.33, 8.18, 1.9], [9.0, 9.91, 5.38], [6.1, 11.95, 14.32], [10.95, 3.73, 5.61], [3.11, 5.51, 13.59], [6.55, 8.4, 8.93], [6.94, 5.81, 0.81], [2.71, 13.67, 6.79], [14.52, 5.59, 0.85]], "Se": [[0.73, 13.58, 12.5], [7.48, 4.24, 2.77], [10.16, 3.63, 7.84], [11.37, 4.27, 1.82], [5.02, 10.23, 3.77], [4.31, 4.42, 0.72], [8.51, 11.93, 3.91], [3.53, 0.29, 0.28], [7.11, 13.97, 13.39], [11.14, 13.61, 1.6], [2.83, 8.87, 7.71], [9.71, 10.3, 0.67], [9.16, 1.49, 0.45], [9.34, 6.86, 14.55], [7.08, 13.13, 9.75], [6.43, 0.2, 2.67], [4.98, 13.82, 6.05], [0.19, 13.71, 1.42], [2.04, 10.5, 1.76], [8.68, 9.51, 10.04], [13.31, 3.77, 5.29], [7.04, 2.3, 5.97], [7.21, 4.38, 13.27], [7.78, 6.67, 7.69], [4.03, 5.71, 9.79], [1.6, 7.02, 14.58], [4.01, 11.48, 13.12], [10.44, 5.9, 4.75]], "Te": [[5.25, 8.43, 0.22], [7.55, 5.63, 9.99], [13.27, 1.1, 10.24], [12.73, 1.47, 13.36], [1.6, 4.96, 6.84], [1.51, 12.4, 4.85], [12.79, 12.74, 5.05], [5.35, 2.97, 7.75], [1.55, 1.29, 7.41], [12.2, 10.23, 3.92], [6.59, 10.37, 6.79], [13.92, 7.28, 2.72], [7.98, 8.14, 3.38], [2.7, 7.0, 3.87], [4.46, 7.1, 12.0], [10.39, 12.0, 7.44], [11.36, 7.88, 7.9], [3.84, 0.22, 10.71], [13.91, 10.99, 8.55], [10.75, 12.78, 11.61], [10.06, 6.22, 11.03], [3.58, 12.25, 8.92], [1.42, 9.91, 11.8], [11.92, 9.47, 12.54], [1.82, 3.63, 12.31], [7.45, 10.17, 12.52], [13.08, 5.65, 13.31], [13.69, 7.82, 6.47], [10.09, 0.1, 7.76], [13.81, 10.01, 14.43], [10.04, 1.59, 4.38], [0.54, 3.28, 1.78], [3.54, 2.76, 4.02], [8.96, 2.12, 11.03], [5.11, 6.6, 5.28], [4.41, 2.73, 11.83], [0.24, 6.91, 10.39], [13.65, 4.45, 9.62], [13.47, 0.63, 7.29]]}}, "density": {"method": "The volume that VASP's r²SCAN+rVV10 gave after the learned potential's quench.", "known_error": "It was about 4% under the measured density in 32 chalcogenide glasses and films.", "g_per_cm3": 5.09}, "thermal_conductivity": {"method": "Calculated by the harmonic theory of Allen and Feldman, in r²SCAN+rVV10 without spin, by our plane-wave PAW DFT code. That relaxed the cell's atoms again at its volume, to 0.003 eV/Å, and found its force constants by perturbation theory, at 300 eV and Γ. They were interpolated to 4×4×4 wavevectors. The long-ranged forces of the Born charges are left out in this cell, and the levels there are smeared by 0.05 eV. A mode's diffusivity sums its couplings to the others by the heat flux, and we gave that sum's delta function a Gaussian's standard deviation of 0.33 meV, which is four spacings of the lower half of the modes. The modes have Bose–Einstein statistics, and the structure is frozen at every temperature. Anharmonicity, the long free paths of sound waves, any electrons' heat and a film's interfaces are left out.", "known_error": "It usually reads low, and it failed its check on changes. For about 35 chalcogenide glasses and films at room temperature, it gave a median of about 0.75 of the measured value, and 0.6 to 1.15 for eight in ten. Most bulk selenides read about 0.7, as did Ge₂Sb₂Te₅, the best-measured film, while one laboratory's films and two Te-rich glasses mostly read high. It followed the changes among bulk Ge–Ga–Se glasses, but among like tellurides it did worse than assuming none. Other temperatures are unchecked, and many such glasses soften or crystallise below 600 K.", "at_300_k_w_per_m_k": 0.142, "along_x_y_and_z_at_300_k_w_per_m_k": [0.133, 0.14, 0.152], "by_temperature_w_per_m_k": {"100 K": 0.132, "150 K": 0.138, "200 K": 0.14, "250 K": 0.141, "300 K": 0.142, "400 K": 0.142, "500 K": 0.143, "600 K": 0.143}, "notes_on_the_results": {"cautions": ["Its response to a field was very uneven, or off by over 10% by the program's estimate, so it was run again without the field."]}}, "run_times": ["r²SCAN+rVV10 relaxation, perturbation theory with a field and Allen–Feldman sums in our DFT code (100 atoms): 1,237 s on 16 vCPUs (AMD EPYC).", "r²SCAN+rVV10 relaxation, perturbation theory and Allen–Feldman sums in our DFT code (100 atoms): 1,167 s on 16 vCPUs (AMD EPYC)."]}